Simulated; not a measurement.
{"title": "A matched pair for the selective deposition of Ru: Ru(dmbd)(CO)₃, with SiMe₂(NMe₂)₂ as the inhibitor, on Ru(0001) and on SiOCH", "precursor": "Ru(dmbd)(CO)₃ [tricarbonyl(2,3-dimethylbutadiene)ruthenium]", "inhibitor": "SiMe₂(NMe₂)₂ [bis(dimethylamino)dimethylsilane]", "co-reactant": "H₂ [hydrogen]", "series": ["Selective deposition: each precursor, after SiMe₂(NMe₂)₂ [bis(dimethylamino)dimethylsilane], on two surfaces. The first is bare Ru(0001), and the second is methylated amorphous SiO₂ (a model of SiOCH), with 2.8 Si–CH₃ and 1.4 OH per nm²", "Selective deposition: Ru(dmbd)(CO)₃ [tricarbonyl(2,3-dimethylbutadiene)ruthenium], after each inhibitor, on two surfaces. The first is bare Ru(0001), and the second is methylated amorphous SiO₂ (a model of SiOCH), with 2.8 Si–CH₃ and 1.4 OH per nm²"], "method": "Plane-wave PAW DFT, on periodic slabs. Learned potentials quenched any glass and proposed the poses and paths, and r²SCAN+rVV10 refined the lowest, so it gives the structures, bond lengths and charges. The other functionals' energies are single points on those structures, with hybrids only where the slab has a gap. A lower pose or path may exist, and only a few sorts of first reaction were searched. On a layer those were up to three sorts at what is left of the surface, and one attack on the inhibitor.", "known_errors": "Such calculations failed our test of whether they predict a measured selectivity. A kinetic rule, which we fixed beforehand, turned their energies into a call of growth on one surface, on the other, or with no selectivity. It was right for 22 of 50 published cases (44%), where always saying “no selectivity” is right for 25. Of the 25 selective cases it got 6 and had 3 backwards, and it called 9 of the other 25 selective. Where all the functionals agreed it was right for 19 of 38. On 24 further cases it got 11, as does that same guess. This tests the slabs, the energies and that rule together, and says nothing of any one energy's accuracy. The simpler comparisons of rates that are given here weren't tested themselves, and neither they nor the methods' agreement should be read as a forecast of whether or where a film grows. Each surface is one small, ideal patch, which is taken to stay as it is. A rate is that of the most reactive site that was found, however scarce, so a face with few such sites can seem as reactive as one with many. Steps, grain boundaries, dirt, later reactions, the precursor's decomposition in the gas and the growth of nuclei are left out, so a ratio of first steps' rates isn't a film's selectivity. This method's transition states missed our check against measurements: r²SCAN+rVV10 put 18 of 19, mostly of small molecules on silicon and metals, lower against the gas than experiments do, and was off by 0.38 eV on average (76% of their mean size, or 3.7 decades in a rate at 250 °C), and rev-vdW-DF2 by 0.30 eV (59%). A second check judged r²SCAN+rVV10's mean errors by pass marks that we fixed beforehand. Its measurements are mostly of small molecules, and its desorptions mostly of weakly bound ones, near 200 K. The 55 free-energy barriers to desorption from metals were 22% off, mostly too high, which passes, but is no better than guessing one value for all (rev-vdW-DF2 was 30% off, mostly too low, and misses). Without Au and Ag r²SCAN+rVV10's error is 32%, which would miss. The 31 on bare oxides and graphite were 18% off, which passes (rev-vdW-DF2 was 29% off, and misses). The 20 prefactors of desorption were 1.5 decades off, mostly too high, which only just passes, but is no better than guessing one value for all. The 16 free-energy barriers to a first reaction on metals were 26% off, mostly too low, which misses (rev-vdW-DF2 was 26% off, mostly too low, and misses). The 14 free-energy barriers to a layer's decomposition on metals were 51% off, mostly too high, which misses, and is no better than guessing one value for all (rev-vdW-DF2 was 50% off, and misses). The worst was four times too high, in a perfect layer that left its fragments no free site, and 3 more layers gave no value. The 10 chances that a precursor reacts at a collision were 4.2 decades off, too high in 8, which misses, and is no better than guessing one value for all (rev-vdW-DF2 was 4.0 decades off, too high in 8, and misses). About half of those references are our estimates from the dose that saturates a face, whereas the calculation is for its best site. The 12 chances that H₂ or CH₄ reacts at a collision with a metal were 1.6 decades off, too high in 12, which passes (rev-vdW-DF2 was 1.0 decades off, too high in 10, and passes). The 43 full layers' densities were 27% off, which misses. On metals the outcome was right for 42 of 43 molecules that react on heating, and 18 of 27 that leave whole, which misses. Another 5 of its slowest cases hadn't ended. No rate was checked for a precursor of Mo, Ru or Hf, on a native oxide, or for any precursor on a layer. The SiOCH slab may not be in its lowest form. ", "definitions": "Energies are electronic ones, in eV, with no zero-point term. A binding energy, a top and a reaction energy count from the surface and the molecule apart, and are negative where they lie lower. A reaction's top is its highest saddle, or what stands in for one, and its products may lie higher still. Its barrier is that top above the whole molecule's bound state, as it's given. No barrier was searched between that state and the gas or a path's start, so the desorption barrier is taken as the binding's size. A reaction's values are those of the site where its path was followed, and its product may lie lower at another. A table of the fastest reaction's rates takes each method's own fastest at each temperature. But on a layer each reaction's way in from the gas was followed too, and gives the top where it's the harder step. A layer's loss counts from the intact layer, with any co-reactant apart. It's that of one of the better-held molecules, so a weaker one may go sooner, and the last ones later. A method that has no value for it is given r²SCAN+rVV10's in the fates. Those and the uptakes are a freshly dosed layer's, before any co-reactant. A star marks what is bound to the surface, and ·H a molecule or ligand that has taken up a hydrogen.", "rates": {"about": "Rates are by transition-state theory, from each named method's energies on r²SCAN+rVV10's structures, with a value for each temperature. The spread is the range of the methods' logarithms. rev-vdW-DF2 and optB88-vdW are close kin, so their agreement shows little. Gases are ideal, with their translation, rigid rotation, symmetry number and spin. Calculated vibrations are r²SCAN+rVV10's harmonic ones, of the whole molecule and of the surface's light atoms that it engages. A small imaginary one counts as real, and any under 50 cm⁻¹ is raised to that. Estimated vibrations come from a rule of ours, which turns a gas's rigid motions into soft vibrations and is fitted to calculated ones, so their prefactors are only typical ones. On 919 calculated states, most of them outside that fit, it misses the free energy's thermal part by 12% on average (about 13-fold in a rate at 280 °C), and by far more with bulky ligands, so it's shifted to match a like calculated state where there is one. For a bulky precursor that is bonded or reacting on an insulator's layer, that shift instead comes from fits of ours to how tightly its structure is held, made on about 4,000 calculated states. With each face left out in turn, they miss those states' thermal part by 5% on average (about threefold in a rate at 250 °C). They're less sure in the most crowded states, and at a top that is no saddle. On a conductor's layer the same fits are used, and are less sure, since they were made on insulators. They're corrected there by half of their mean miss on the clean face, for that precursor or else for others. Every site is taken to cover 0.2 nm², to match the calculated one, to ignore its neighbours and to trap each molecule that strikes it while it's empty. Desorption follows from that by detailed balance. “At once” marks a constant over kT/h, about 10¹³ s⁻¹, where this theory fails and no spread is given. A reaction's rate is how fast an unreacted site is converted for good, if that were its only reaction. A product can fall back until its by-product leaves, or until a further step uses it up, which is assumed to take a second. Only the time that a site spends unreacted is counted, so a rate can exceed that step's. A reaction with no barrier, whose product lies below the bound molecule, is taken straight from the gas, with no wait as that molecule, so its rate is an upper limit. A layer's group that leaves as a molecule counts as lost only once it's in the gas. An H atom that splits off an arriving molecule on a metal is assumed not to return. The rate includes the wait for a molecule, so it can't exceed the collisions, and methods that all reach that limit may still differ on the barrier. Tunnelling, other conformers and a weakly bound molecule's free gliding are left out, so the spread isn't the whole error. These are single steps on an ideal face, and not rates of growth.", "celsius": [150, 250, 350], "pressures_Pa": {"precursor": 10, "inhibitor": 100, "co-reactant": 100}}, "surfaces": {"Ru(0001)": {"is": "bare Ru(0001)", "work_function_eV": {"r²SCAN+rVV10": 5.15}}, "SiOCH": {"is": "methylated amorphous SiO₂ (a model of SiOCH), with 2.8 Si–CH₃ and 1.4 OH per nm²", "note": "This is one patch of 1.5 nm² of one glass, whose sites differ from each other and from other patches'. It has strained small rings, and hollows about 5 Å deep. Its methyls are all on top, where a real low-k film also has them inside, and often pores.", "slab's_band_edges_from_the_vacuum_eV": {"r²SCAN+rVV10": {"highest_filled": -7.73, "lowest_empty": -1.43}, "HSE06-D3(BJ)": {"highest_filled": -8.57, "lowest_empty": -1.24}}}}, "precursor_on_the_clean_surfaces": {"Ru(0001)": {"cell": "1.01 nm², 64 atoms before the gas, 3×3 k-points and 540 eV", "whole_molecule": {"held_by": "9 bonds between its C and the face's Ru, 3 bonds between its O and the face's Ru and 3 bonds between its Ru and the face's Ru", "shortest_distances_Å": {"its C to the face's Ru": 2.13, "its O to the face's Ru": 2.13, "its Ru to the face's Ru": 2.76}, "its_most_stretched_bond": "C–O, by 9%", "bader_charge_of_the_bound_molecule_e": -1.48, "binding_energy_eV": {"r²SCAN+rVV10": -4.14, "rev-vdW-DF2": -3.49, "optB88-vdW": -3.22, "spread": "0.92 eV (22%)"}, "vibrations": "calculated", "desorption": {"log10_prefactor_per_second_at_250_C": 20.8, "log10_rate_constant_per_second": {"r²SCAN+rVV10": [-28.4, -19.0, -12.6], "rev-vdW-DF2": [-20.7, -12.7, -7.4], "optB88-vdW": [-17.4, -10.1, -5.1], "spread": [11.0, 8.9, 7.5]}}}, "fastest_reaction_by_r²SCAN+rVV10_at_250_C": {"equation": "Ru(dmbd)(CO)₃ → Ru(dmbd)(CO)₂* + CO*", "doubts": ["Some of these results are doubtful; see the notes after them."], "sort": "scission of its Ru–CO bond", "bader_charge_of_the_gas's_atoms_at_its_end_e": -1.04, "reaction_energy_eV": {"r²SCAN+rVV10": -4.6, "rev-vdW-DF2": -3.95, "optB88-vdW": -3.8, "spread": "0.80 eV (17%)"}, "vibrations": "calculated", "notes_on_the_results": {"doubts": ["No barrier was found on the path to its product, so its rate is an upper limit.", "Its reaction energy is that of a lower form of the product, to which no way was calculated."]}}, "log10_rate_of_the_fastest_reaction_per_site_per_second": {"r²SCAN+rVV10": [4.2, 4.1, 4.1], "rev-vdW-DF2": [4.2, 4.1, 4.1], "optB88-vdW": [4.2, 4.1, 4.1], "spread": [0.0, 0.0, 0.0]}, "other_reactions": [{"equation": "Ru(dmbd)(CO)₃ → C₉H₉O₃Ru* + H*, by C–H scission", "doubts": ["Some of these results are doubtful; see the notes after them."], "r²SCAN+rVV10": {"reaction_energy_eV": -4.82}, "notes_on_the_results": {"doubts": ["In its product's settled form a further bond (Ru–C) is 43% longer than in the gas, and so has all but parted.", "Its reaction energy is that of a lower form of the product, to which no way was calculated."]}}]}, "SiOCH": {"cell": "1.45 nm², 109 atoms before the gas, 1×1 k-points and 540 eV", "whole_molecule": {"held_by": "1 hydrogen bond between its O and the face's H", "shortest_distances_Å": {"its O to the face's H": 2.14}, "bader_charge_of_the_bound_molecule_e": 0.0, "binding_energy_eV": {"r²SCAN+rVV10": -0.69, "rev-vdW-DF2": -0.59, "optB88-vdW": -0.89, "HSE06-D3(BJ)": -0.77, "ωB97M-V": -0.72, "spread": "0.30 eV (43%)"}, "vibrations": "calculated", "desorption": {"log10_rate_constant_per_second": {"r²SCAN+rVV10": [11.8, "at once", "at once"], "rev-vdW-DF2": [12.9, "at once", "at once"], "optB88-vdW": [9.3, 11.1, 12.3], "HSE06-D3(BJ)": [10.8, 12.3, "at once"], "ωB97M-V": [11.3, 12.7, "at once"], "spread": [3.6, null, null]}}}, "fastest_reaction_by_r²SCAN+rVV10_at_250_C": {"equation": "O–H* + Ru(dmbd)(CO)₃ → O–Ru(CO)₃(dmbd·H)*", "doubts": ["Some of these results are doubtful; see the notes after them."], "sort": "addition of the face's O–H to its dmbd ligand and its Ru", "lengths_at_its_top_Å": {"O–H, parting": 1.56, "H–C, forming": 1.22, "Ru–O, forming": 2.97}, "bader_charge_of_the_gas's_atoms_at_its_end_e": 0.7, "barrier_eV": {"r²SCAN+rVV10": 1.22, "rev-vdW-DF2": 1.19, "optB88-vdW": 1.19, "HSE06-D3(BJ)": 1.28, "ωB97M-V": 1.23, "spread": "0.09 eV (7%)"}, "top_eV": {"r²SCAN+rVV10": 0.53, "rev-vdW-DF2": 0.6, "optB88-vdW": 0.3, "HSE06-D3(BJ)": 0.51, "ωB97M-V": 0.5, "spread": "0.30 eV (57%)"}, "reaction_energy_eV": {"r²SCAN+rVV10": -0.7, "rev-vdW-DF2": -0.55, "optB88-vdW": -0.91, "HSE06-D3(BJ)": -0.66, "ωB97M-V": -0.73, "spread": "0.36 eV (51%)"}, "vibrations": "calculated", "log10_prefactor_per_second_at_250_C": 12.1, "notes_on_the_results": {"doubts": ["By r²SCAN+rVV10 at 250 °C its product mostly falls back, so its rate rests on the assumed further step, and would be higher if that is quicker.", "A path with a saddle 0.34 eV lower was passed over, for its poorer product or its other stages."]}}, "log10_rate_of_the_fastest_reaction_per_site_per_second": {"r²SCAN+rVV10": [-9.1, -9.5, -9.6], "rev-vdW-DF2": [-10.1, -10.9, -9.9], "optB88-vdW": [-6.3, -7.4, -7.6], "HSE06-D3(BJ)": [-9.0, -9.9, -9.7], "ωB97M-V": [-8.7, -9.1, -9.5], "spread": [3.8, 3.5, 2.3]}, "other_reactions": [{"equation": "Ru(dmbd)(CO)₃ → Ru(dmbd)(CO)₂* + CO", "r²SCAN+rVV10": {"reaction_energy_with_the_by_product_in_the_gas_eV": 1.06}}]}}, "inhibitor_on_the_clean_surfaces": {"Ru(0001)": {"cell": "1.01 nm², 64 atoms before the gas, 3×3 k-points and 510 eV", "whole_molecule": {"held_by": "2 bonds between its N and the face's Ru", "shortest_distances_Å": {"its N to the face's Ru": 2.3}, "its_most_stretched_bond": "Si–N, by 4%", "bader_charge_of_the_bound_molecule_e": 0.05, "binding_energy_eV": {"r²SCAN+rVV10": -2.08, "rev-vdW-DF2": -1.63, "optB88-vdW": -1.66, "spread": "0.45 eV (22%)"}, "vibrations": "calculated", "desorption": {"log10_prefactor_per_second_at_250_C": 20.5, "log10_rate_constant_per_second": {"r²SCAN+rVV10": [-3.6, 1.0, 4.1], "rev-vdW-DF2": [1.7, 5.3, 7.8], "optB88-vdW": [1.4, 5.0, 7.5], "spread": [5.3, 4.3, 3.7]}}}, "fastest_reaction_by_r²SCAN+rVV10_at_250_C": {"equation": "SiMe₂(NMe₂)₂ → C₆H₁₇N₂Si* + H*, by C–H scission", "doubts": ["Some of these results are doubtful; see the notes after them."], "sort": "scission of one of its C–H bonds", "lengths_at_its_top_Å": {"C–H, parting": 1.42}, "bader_charge_of_the_gas's_atoms_at_its_end_e": -0.55, "barrier_eV": {"r²SCAN+rVV10": 0.23, "rev-vdW-DF2": 0.26, "optB88-vdW": 0.39, "spread": "0.16 eV (70%)"}, "top_eV": {"r²SCAN+rVV10": -1.84, "rev-vdW-DF2": -1.37, "optB88-vdW": -1.27, "spread": "0.57 eV (31%)"}, "reaction_energy_eV": {"r²SCAN+rVV10": -2.75, "rev-vdW-DF2": -2.23, "optB88-vdW": -2.15, "spread": "0.60 eV (22%)"}, "vibrations": "calculated", "log10_prefactor_per_second_at_250_C": 12.3, "notes_on_the_results": {"doubts": ["Its reaction energy is that of a lower form of the product, to which no way was calculated."]}}, "log10_rate_of_the_fastest_reaction_per_site_per_second": {"r²SCAN+rVV10": [5.3, 5.3, 5.2], "rev-vdW-DF2": [5.3, 5.3, 5.2], "optB88-vdW": [5.3, 5.3, 5.2], "spread": [0.0, 0.0, 0.0]}, "other_reactions": [{"equation": "SiMe₂(NMe₂)₂ → SiMe₂(NMe₂)* + NMe₂*", "r²SCAN+rVV10": {"reaction_energy_eV": -2.41}, "notes_on_the_results": {"doubts": ["At 250 °C its product mostly falls back."]}}]}, "SiOCH": {"cell": "1.45 nm², 109 atoms before the gas, 1×1 k-points and 540 eV", "whole_molecule": {"held_by": "1 hydrogen bond between its N and the face's H", "shortest_distances_Å": {"its N to the face's H": 1.6}, "bader_charge_of_the_bound_molecule_e": 0.1, "binding_energy_eV": {"r²SCAN+rVV10": -0.92, "rev-vdW-DF2": -0.86, "optB88-vdW": -1.1, "HSE06-D3(BJ)": -0.95, "ωB97M-V": -0.9, "spread": "0.24 eV (26%)"}, "vibrations": "calculated", "desorption": {"log10_prefactor_per_second_at_250_C": 18.3, "log10_rate_constant_per_second": {"r²SCAN+rVV10": [8.5, 10.4, 11.6], "rev-vdW-DF2": [9.1, 10.8, 12.0], "optB88-vdW": [6.3, 8.6, 10.1], "HSE06-D3(BJ)": [8.0, 10.0, 11.3], "ωB97M-V": [8.6, 10.5, 11.7], "spread": [2.8, 2.2, 1.9]}}}, "fastest_reaction_by_r²SCAN+rVV10_at_250_C": {"equation": "O–H* + SiMe₂(NMe₂)₂ → O–SiMe₂(NMe₂)* + HNMe₂", "sort": "exchange of its NMe₂ with the face's O–H", "lengths_at_its_top_Å": {"O–H, parting": 1.72, "H–N, forming": 1.04, "Si–O, forming": 2.26}, "barrier_eV": {"r²SCAN+rVV10": 0.56, "rev-vdW-DF2": 0.56, "optB88-vdW": 0.52, "HSE06-D3(BJ)": 0.6, "ωB97M-V": 0.48, "spread": "0.12 eV (21%)"}, "top_eV": {"r²SCAN+rVV10": -0.36, "rev-vdW-DF2": -0.31, "optB88-vdW": -0.58, "HSE06-D3(BJ)": -0.35, "ωB97M-V": -0.42, "spread": "0.27 eV (75%)"}, "reaction_energy_with_the_by_product_in_the_gas_eV": {"r²SCAN+rVV10": -1.1, "rev-vdW-DF2": -1.01, "optB88-vdW": -1.2, "HSE06-D3(BJ)": -1.18, "ωB97M-V": -1.14, "spread": "0.19 eV (17%)"}, "desorption_barrier_of_the_by_product_eV": {"r²SCAN+rVV10": 0.42, "rev-vdW-DF2": 0.39, "optB88-vdW": 0.57, "HSE06-D3(BJ)": 0.47, "ωB97M-V": 0.46, "spread": "0.18 eV (43%)"}, "vibrations": "calculated", "log10_prefactor_per_second_at_250_C": 11.1}, "log10_rate_of_the_fastest_reaction_per_site_per_second": {"r²SCAN+rVV10": [0.3, -0.2, -0.5], "rev-vdW-DF2": [-0.3, -0.6, -0.9], "optB88-vdW": [2.9, 2.0, 1.3], "HSE06-D3(BJ)": [0.3, -0.2, -0.5], "ωB97M-V": [1.1, 0.5, 0.1], "spread": [3.2, 2.6, 2.2]}}}, "inhibitor_layers": {"Ru(0001)": {"form": "a layer of SiC₆H₁₇N₂ from SiMe₂(NMe₂)₂, held by C–Ru and N–Ru bonds (SiMe₂(NMe₂)₂ → SiC₆H₁₇N₂* + ½ H₂)", "molecules_in_the_cell": 3, "molecules_per_nm2": 1.9, "height_Å": 5.5, "bonds_to_the_face": {"C–Ru": {"for_each_molecule": 1.7, "mean_Å": 2.22}, "N–Ru": {"for_each_molecule": 1.3, "mean_Å": 2.29}}, "share_of_the_face_hidden_from_above": 0.93, "widest_opening_from_above_Å": 1.3, "widest_opening_with_one_missing_Å": 5.4, "energy_of_adding_the_first_eV": {"r²SCAN+rVV10": -2.2, "rev-vdW-DF2": -1.79, "optB88-vdW": -1.77, "spread": "0.43 eV (20%)"}, "loss_by_heat": {"equation": "C₆H₁₇N₂Si* → CH₂* + C₅H₁₅N₂Si*", "doubts": ["Only the scission of one of each molecule's Si–C bonds was searched. Its other bonds may part far sooner.", "Some of these results are doubtful; see the notes after them."], "top_eV": {"r²SCAN+rVV10": 0.22, "rev-vdW-DF2": 0.22, "optB88-vdW": 0.38, "spread": "0.16 eV (73%)"}, "reaction_energy_eV": {"r²SCAN+rVV10": -0.59, "rev-vdW-DF2": -0.53, "optB88-vdW": -0.32, "spread": "0.27 eV (46%)"}, "vibrations": "calculated and estimated", "log10_rate_of_crossing_its_top_per_molecule_per_second": {"r²SCAN+rVV10": [10.8, 11.1, 11.4], "rev-vdW-DF2": [10.8, 11.2, 11.4], "optB88-vdW": [8.9, 9.6, 10.1], "spread": [1.9, 1.6, 1.3]}, "notes_on_the_results": {"doubts": ["By r²SCAN+rVV10 at 250 °C its product mostly falls back, so its rate of crossing is an upper limit on its decomposing by this path.", "In C₆H₁₇N₂Si* → CH₂* + C₅H₁₅N₂Si* nothing was followed to the gas. Its products were reached by no joined path, and may still lie far above their lowest places. So the molecule may decompose nearly as fast as it crosses that top.", "Its reaction energy is that of a lower form of the product, to which no way was calculated."]}}, "loss_by_H₂": {"equation": "C₆H₁₇N₂Si* + H₂ → SiMe₂(NMe₂)₂ + H*", "doubts": ["Some of these results are doubtful; see the notes after them."], "top_eV": {"r²SCAN+rVV10": 0.23, "rev-vdW-DF2": 0.31, "optB88-vdW": 0.35, "spread": "0.12 eV (52%)"}, "reaction_energy_with_the_by_product_in_the_gas_eV": {"r²SCAN+rVV10": 0.63, "rev-vdW-DF2": 0.38, "optB88-vdW": 0.56, "spread": "0.25 eV (40%)"}, "vibrations": "calculated", "log10_rate_per_molecule_per_second": {"r²SCAN+rVV10": [0.7, 1.6, 2.1], "rev-vdW-DF2": [0.1, 0.9, 1.4], "optB88-vdW": [-0.5, 0.5, 1.1], "spread": [1.2, 1.1, 1.0]}, "notes_on_the_results": {"doubts": ["The layer is crowded, in that its weakest molecule gains 1.4 eV less than a lone one in r²SCAN+rVV10. Any one molecule's loss can relieve that, so a fast loss may only thin the layer."]}}}, "SiOCH": {"form": "a layer of SiC₄H₁₂N from SiMe₂(NMe₂)₂, held by Si–O bonds, in place of some of the face's H (SiMe₂(NMe₂)₂ + H* → SiC₄H₁₂N* + C₂H₇N)", "doubts": ["Some of these results are doubtful; see the notes after them."], "molecules_in_the_cell": 1, "molecules_per_nm2": 0.7, "height_Å": 3.2, "bonds_to_the_face": {"Si–O": {"for_each_molecule": 1.0, "mean_Å": 1.64}}, "share_of_the_face_hidden_from_above": 0.26, "widest_opening_from_above_Å": 9.1, "face's_protons_left_in_the_cell": {"O–H": 1}, "energy_of_adding_the_first_eV": {"r²SCAN+rVV10": -1.12, "rev-vdW-DF2": -1.04, "optB88-vdW": -1.25, "HSE06-D3(BJ)": -1.21, "ωB97M-V": -1.17, "spread": "0.21 eV (19%)"}, "loss_by_H₂": {"equation": "C₄H₁₂NSi* + H₂ → C₄H₁₃NSi + H*", "top_eV": {"r²SCAN+rVV10": 2.5, "rev-vdW-DF2": 2.39, "optB88-vdW": 2.48, "HSE06-D3(BJ)": 2.52, "ωB97M-V": 2.64, "spread": "0.25 eV (10%)"}, "reaction_energy_with_the_by_product_in_the_gas_eV": {"r²SCAN+rVV10": 1.63, "rev-vdW-DF2": 1.53, "optB88-vdW": 1.8, "HSE06-D3(BJ)": 1.63, "ωB97M-V": 1.66, "spread": "0.27 eV (17%)"}, "vibrations": "calculated", "log10_rate_per_molecule_per_second": {"r²SCAN+rVV10": [-27.3, -21.5, -17.5], "rev-vdW-DF2": [-25.9, -20.4, -16.6], "optB88-vdW": [-27.0, -21.2, -17.3], "HSE06-D3(BJ)": [-27.5, -21.6, -17.6], "ωB97M-V": [-28.9, -22.8, -18.6], "spread": [3.0, 2.4, 2.0]}}, "notes_on_the_results": {"doubts": ["The layer that we call full hides 26% of the face, not counting the face's own groups, and has an opening 9.1 Å wide. One more molecule can be added, and only our criterion on its energy stops the layer there."]}}}, "precursor_on_a_full_layer": {"Ru(0001)": {"note": "These take the layer as given, though r²SCAN+rVV10 doesn't show it to stay at 150 or 250 or 350 °C.", "cell": "1.57 nm², with 178 atoms in the slab and its layer, 2×2 k-points and a cutoff of 540 eV", "whole_molecule": {"held_by": "no bond or hydrogen bond, going by distances", "shortest_distances_Å": {"its O to an inhibitor's H": 2.51}, "height_of_its_Ru_above_the_undisturbed_layer's_highest_heavy_atom_Å": 1.5, "bader_charge_of_the_bound_molecule_e": -0.03, "binding_energy_eV": {"r²SCAN+rVV10": -0.55, "rev-vdW-DF2": -0.44, "optB88-vdW": -0.69, "spread": "0.25 eV (45%)"}, "vibrations": "estimated", "desorption": {"log10_rate_constant_per_second": {"r²SCAN+rVV10": ["at once", "at once", "at once"], "rev-vdW-DF2": ["at once", "at once", "at once"], "optB88-vdW": [11.5, 12.9, "at once"]}}}, "fastest_reaction_by_r²SCAN+rVV10_at_250_C": {"equation": "Ru(dmbd)(CO)₃ → C₉H₉O₃Ru* + H*, by C–H scission", "doubts": ["Some of these results are doubtful; see the notes after them."], "sort": "scission of one of its C–H bonds", "lengths_at_its_top_Å": {"C–H, parting": 1.62}, "barrier_eV": {"r²SCAN+rVV10": 1.28, "rev-vdW-DF2": 1.41, "optB88-vdW": 1.43, "spread": "0.15 eV (12%)"}, "vibrations": "estimated", "log10_prefactor_per_second_at_250_C": 11.9, "notes_on_the_results": {"doubts": ["By r²SCAN+rVV10 at 250 °C its H could return within a second, so its rate holds only if that H is carried off.", "Its saddle wasn't followed down to the reactants and the products.", "The search moved inhibitors by up to 4.0 Å across the face, and the energies include that. No barrier to those moves was calculated, so the layer may block more than this shows."]}}, "log10_rate_of_the_fastest_reaction_per_site_per_second": {"r²SCAN+rVV10": [-10.4, -9.0, -7.9], "rev-vdW-DF2": [-13.3, -11.3, -9.9], "optB88-vdW": [-10.5, -9.0, -8.0], "spread": [2.9, 2.3, 2.0]}, "other_reactions": [{"equation": "[C₆H₁₇N₂Si]* + Ru(dmbd)(CO)₃ → [C₆H₁₇N₂Si]Ru(dmbd)(CO)₂* + CO, where the inhibitor's group is in square brackets", "doubts": ["Some of these results are doubtful; see the notes after them."], "r²SCAN+rVV10": {"reaction_energy_with_the_by_product_in_the_gas_eV": 0.93}, "notes_on_the_results": {"doubts": ["Its saddle wasn't followed down to the reactants and the products."]}}]}}, "precursor_on_a_layer_with_one_molecule_missing": {"Ru(0001)": {"note": "These take the layer as given, though r²SCAN+rVV10 doesn't show it to stay at 150 or 250 or 350 °C.", "cell": "1.57 nm², with 152 atoms in the slab and its layer, 2×2 k-points and a cutoff of 540 eV", "not_searched": ["No further reaction was searched, since in the learned potential the precursor reacts freely with the face itself."], "whole_molecule": {"held_by": "bonding of its C to the face's Ru, bonding of its Ru to the face's Ru and bonding of its O to the face's Ru", "shortest_distances_Å": {"its C to the face's Ru": 1.93}, "height_of_its_Ru_above_the_undisturbed_layer's_highest_heavy_atom_Å": -2.4, "bader_charge_of_the_bound_molecule_e": -1.7, "binding_energy_eV": {"r²SCAN+rVV10": -3.82, "rev-vdW-DF2": -3.16, "optB88-vdW": -3.07, "spread": "0.75 eV (20%)"}, "vibrations": "estimated", "desorption": {"log10_prefactor_per_second_at_250_C": 21.1, "log10_rate_constant_per_second": {"r²SCAN+rVV10": [-23.6, -15.1, -9.3], "rev-vdW-DF2": [-15.7, -8.6, -3.9], "optB88-vdW": [-14.6, -7.8, -3.2], "spread": [9.0, 7.3, 6.1]}}}, "fastest_reaction_by_r²SCAN+rVV10_at_250_C": {"equation": "Ru(dmbd)(CO)₃ → Ru(dmbd)(CO)₂* + CO*", "doubts": ["Some of these results are doubtful; see the notes after them."], "sort": "scission of its Ru–CO bond", "lengths_at_its_top_Å": {"Ru–C, parting": 2.75}, "barrier_eV": {"r²SCAN+rVV10": 0.21, "rev-vdW-DF2": 0.2, "optB88-vdW": 0.18, "spread": "0.03 eV (14%)"}, "top_eV": {"r²SCAN+rVV10": -3.61, "rev-vdW-DF2": -2.95, "optB88-vdW": -2.89, "spread": "0.72 eV (20%)"}, "reaction_energy_eV": {"r²SCAN+rVV10": -3.82, "rev-vdW-DF2": -3.2, "optB88-vdW": -3.17, "spread": "0.65 eV (17%)"}, "vibrations": "estimated", "log10_prefactor_per_second_at_250_C": 12.8, "notes_on_the_results": {"doubts": ["By r²SCAN+rVV10 at 250 °C its product mostly falls back, so its rate rests on the assumed further step, and would be higher if that is quicker, as when its parts move apart on the metal or one of them desorbs."]}}, "log10_rate_of_the_fastest_reaction_per_site_per_second": {"r²SCAN+rVV10": [0.2, 0.2, 0.2], "rev-vdW-DF2": [0.7, 0.6, 0.6], "optB88-vdW": [1.4, 1.2, 1.0], "spread": [1.2, 1.0, 0.8]}}, "SiOCH": "The cell holds one molecule, so this is the clean surface."}, "comparison": {"about": "These are calculated steps on ideal slabs, and no forecast of whether or where a film grows, even where the methods agree. A rule that we built on such steps called 22 of 50 published cases of selective deposition rightly (44%), where always saying “no selectivity” gets 25. What follows comes from the same states as the rates above. The precursor's uptake is how often an empty site gains it for at least a second. Where the bound molecule stays that long, every collision is assumed to count, less any that a calculated saddle before that state turns back. Otherwise it's the collisions times the chance of its likeliest reaction that leaves its central atom there. It has a range where a product can fall back or carry that atom off, or where the whole molecule, if it ignored its neighbours, would fill most sites but leaves within a second, as the further step that uses that state up takes a second or no time. Where r²SCAN+rVV10 has a by-product leave within that second, its calculated exit is the further step, and gives no range. By our own criterion the inhibitor stays where a lone molecule takes the layer's form within 100 s at 100 Pa, and then can't return to the gas within a second. A form that loses an H to a metal, or an acidic one to a bare metallic nitride's N or a metal's adsorbed O (whose hop to the metal is assumed), stays instead unless it's over 0.2 eV uphill in free energy, with that H adsorbed or gone as H₂ at 0.1 Pa, and always where we lack the H's energy. The layer is then taken to be complete, unless heat removes one of its molecules, or takes one over the top of a scission on a metal (other than a β hydrogen's), within a second, which may only thin it, and the precursor then has no rate. Nor has it where a form that wouldn't last crosses such a top, or loses one of two fragments other than H, sooner than it returns to the gas. Otherwise, where no form stays the surface is taken to be clean, though a few molecules may still break there, and where only another form does, whose layer wasn't calculated, the precursor has no rate. A layer is full by our own cut-off on what a further molecule gains, and a missing molecule's site is as it was before the inhibitor came. Further bonds, cross-links and reactions of a molecule's leftover ligands are left out, and only a few sorts of loss were searched. A form that has given off a by-product is assumed not to return, though on a hydroxylated oxide it might, by taking a neighbouring OH's proton.", "the_inhibitor's_fate": {"Ru(0001)": {"note": "These leave out a possible way of decomposing, which wasn't searched.", "r²SCAN+rVV10": ["thins or decomposes", "thins or decomposes", "thins or decomposes"], "rev-vdW-DF2": ["thins or decomposes", "thins or decomposes", "thins or decomposes"], "optB88-vdW": ["thins or decomposes", "thins or decomposes", "thins or decomposes"]}, "SiOCH": {"note": "These leave out its decomposition, which has no calculated rate.", "r²SCAN+rVV10": ["stays", "stays", "stays"], "rev-vdW-DF2": ["stays", "stays", "stays"], "optB88-vdW": ["stays", "stays", "stays"], "HSE06-D3(BJ)": ["stays", "stays", "stays"], "ωB97M-V": ["stays", "stays", "stays"]}}, "log10_of_the_precursor's_uptake_on_Ru(0001)_over_that_on_SiOCH": {"without the inhibitor": {"r²SCAN+rVV10": [13.3, "12.0 to 13.6", "11.1 to 13.7"], "rev-vdW-DF2": [14.3, "12.6 to 15.0", "11.6 to 14.0"], "optB88-vdW": [10.5, "9.7 to 11.5", "9.2 to 11.7"], "spread": [3.8, 3.5, 2.4]}}, "at_250_C": {"the inhibitor": "By r²SCAN+rVV10, on Ru(0001) the inhibitor thins or decomposes, and on SiOCH it stays. On Ru(0001) heat breaks up a better-held molecule of the layer in very roughly 10^-11 s (C₆H₁₇N₂Si* → CH₂* + C₅H₁₅N₂Si*, -0.6 eV), though its fragments may rejoin. What that leaves can differ from the calculated gap. On Ru(0001) H₂ removes a better-held molecule of the layer in about 10^-2 s (C₆H₁₇N₂Si* + H₂ → SiMe₂(NMe₂)₂ + H*, +0.6 eV), which may only thin it, as it's crowded. What that leaves can differ from the calculated gap. On SiOCH one more molecule would still lower the free energy, by about 0.5 eV, so a real layer may be denser, and may block better. On SiOCH the layer that we call full hides only 26% of the face, not counting any groups of the face's own. On SiOCH each of its molecules keeps a reactive group on its Si, whose further reactions are left out. On SiOCH no rate is given for the layer's loss by heat.", "without the inhibitor": "By r²SCAN+rVV10, on Ru(0001) the precursor binds by 4.1 eV and stays, and is assumed to be taken up at every collision, which is an upper limit, as any barrier on its way in is left out. On SiOCH the precursor is taken up by reacting (O–H* + Ru(dmbd)(CO)₃ → O–Ru(CO)₃(dmbd·H)*), at about 10^-9 s⁻¹, or at about 10^-8 s⁻¹ if that product, which can fall back, is used up at once. On SiOCH that reaction may have an easier way than the one that is given, so the rate may be too low. Its calculated uptake is at least tenfold faster on Ru(0001) by all 3 methods."}}}